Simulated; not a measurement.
{"formula": "Sr2Zn2O2SeS", "space_group": "P3m1", "property": "point defect", "of": {"defect": "F on O's site", "site": ["O", "1c", "2/3", "1/3", 0.9369]}, "method": {"name": "r²SCAN supercell at one k-point, searched from several starting structures in PBEsol, corrected for its size, and set against HSE06's band edges", "program": "VASP 6.6.1, with our DFT code for the band edges and the permittivity, and pydefect 0.10.1 for the correction"}, "notes": ["Charges from +1 to −1 were calculated, in a supercell of 56 atoms whose images lie 10.5 Å apart. There, at one mean-value k-point, away from Γ, VASP relaxed twelve defect structures with PBEsol, and then, with r²SCAN, the best at each charge that the defect held. A relaxation stops, often at its first step in the second functional, once it is predicted to gain under 4 meV more in the first or 8 meV in the second, and that gain is counted. One that runs out of steps may have up to 50 meV left. The size correction (after Kumagai and Oba) uses a static permittivity of 9.2 to 10.9 by axis. Of two sites it is on the one that is lowest at a charge of +1, by 0.02 eV in PBEsol. Its other charges were started only there, and on another site its levels may differ.", "The remaining notes are on the crystal's structure and ground state.", "The gap in r²SCAN is typically 20 to 30% too narrow, by our tests."], "caution": "Some of these results are doubtful; see the notes after them.", "values": {"host_band_gap_eV": 3.1, "stable_charges": [1, -1], "further_charges_may_be_stable": true, "transition_levels": [{"charges": "+1/-1", "above_valence_band_eV": 2.92, "below_conduction_band_eV": 0.18}], "formation_energy_with_fermi_level_at_valence_band_top_eV": {"+1": -1.21, "-1": 4.63}, "formation_energy_with_fermi_level_in_mid_gap_eV": 0.34, "growth_for_these_energies": {"favours_the_defect": "most", "chemical_potentials_from_elements_at_0_K_eV": {"F": -4.87, "O": -3.27}, "in_equilibrium_with": ["solid ZnO from the Materials Project", "solid SrZnOS from OQMD", "solid SrF₂ from the Materials Project", "solid ZnS from the Materials Project", "solid Sr₄Zn₅₁ from the Materials Project"]}}, "structure": {"cell": {"a": 3.968, "c": 11.684}, "sites": [["Sr", "1a", 0, 0, 0], ["Sr", "1b", "1/3", "2/3", 0.4887], ["Zn", "1c", "2/3", "1/3", 0.2643], ["Zn", "1c", "2/3", "1/3", 0.7754], ["O", "1c", "2/3", "1/3", 0.4257], ["O", "1c", "2/3", "1/3", 0.9369], ["Se", "1a", 0, 0, 0.6931], ["S", "1b", "1/3", "2/3", 0.1945]], "relaxed_in": "r²SCAN", "starting_structure": "a calculated one from the Open Quantum Materials Database"}, "ground_state": {"method": "r²SCAN", "program": "our DFT code", "energy_above_hull_meV_per_atom": 3, "magnetic_order": "none"}, "notes_on_the_results": {"notes": ["Aligned by the mean electrostatic potential, HSE06's valence-band top lies 0.39 eV below r²SCAN's, and its conduction-band bottom 0.18 eV above r²SCAN's, whose gap is 2.53 eV with the supercell's settings. Unless it is said below, a deep level stays put while those edges move, so its depth changes by that edge's shift.", "The level (+1/−1) takes more than one electron at once, but there the charge 0 lies 0.00 eV higher with its electron self-trapped (and its self-interaction taken out), so near that a negative U isn't shown.", "At a charge of +1, it has 1 Zn at 2.20 Å and 3 Sr at 2.51 Å, where O had 1 Zn at 1.89 Å and 3 Sr at 2.41 Å. At a charge of −1, it has 1 Zn at 2.20 Å and 3 Sr at 2.41 Å, where O had 1 Zn at 1.89 Å and 3 Sr at 2.41 Å (of which 1 Zn is now 3.09 Å away), and lies 1.5 Å off the site.", "These energies put the crystal 3 meV per atom above its competing phases of other formulas, which is within the functional's error, so it is taken as level with them, which narrows the chemical potentials' range or fixes them.", "The following capture's numbers are only for information, and aren't settled, since one of its two states is never stable. At a charge of 0 the defect can capture a hole from the valence-band top, which frees 2.93 eV. The atoms then move, by 5.1 amu^½ Å in mass-weighted distance, and give 1.48 eV to phonons, so the emission peaks at 1.45 eV. Of that relaxation, 0.22 eV is the correction for the cell's size, mostly for the ions' polarisation beyond it. The motion and its forces are only those within the cell. By the forces that set off that motion, the phonons' mean energy is 22 meV, and so the Huang–Rhys factor is 67. That makes the band 0.43 eV wide at half its height in the cold, and 0.67 eV at 300 K. The two states' parabolas cross 0.35 eV up, which is the classical barrier to capture without light. Any error in HSE06's gap passes into these energies. This capture is at the level (+1/0), 2.93 eV above the valence-band top and 0.17 eV below the conduction-band bottom. That isn't among the levels above, since the state at a charge of 0 misses being stable by 0.00 eV where it comes nearest. In that state the electron traps itself. 42% of its orbital is on one Zn, with 36% in all on three Se and 8% on one F nearby. The Zn's bond to F, of 2.20 Å, lengthens by 0.53 Å, and its 3 bonds to Se, of 2.39 Å, lengthen by 0.13 Å.", "With the Fermi level at the valence-band top, the formation energy is 1.71 eV at a charge of 0. By these runs that charge is never stable.", "F₂ and O₂ are taken as no richer than at 1000 K and 1 bar, and all else is at 0 K. With the Fermi level less than 1.21 eV above the valence-band top its energy is below zero, so it would form until it had pushed the Fermi level back.", "Only the nearest neighbours are listed, so longer bonds may be left out. HSE06 often makes so wide a gap too narrow, by a few tenths of an eV or, in the widest, by over 2 eV, so levels may lie further from one edge or both than is given, and one just inside the true gap may be missed. The edges' error also passes into the formation energies of charged states, and of those with a shallow or localised carrier."], "on_the_method": {"known_error": "Twenty donors' levels were 0.15 eV from measured ones on average, but the seven deeper than 0.1 eV were 0.4 off and the worst 1.4; formation energies were 0.5 eV off for Schottky and Frenkel pairs, nearly all in halides, and a like calculation of neutral oxygen vacancies was 0.8 eV off."}}, "run_times": {"this_property": ["Our DFT code, r²SCAN single point (8 atoms, 72 k-points): 7 s on 4 vCPUs (AMD EPYC).", "Our DFT code, HSE06 single point (8 atoms, 72 k-points): 36 s on 16 vCPUs (AMD EPYC).", "Our DFT code, r²SCAN single point with band energies (8 atoms, 144 k-points, bands at 4 k-points): 7 s on 4 vCPUs (AMD EPYC).", "Our DFT code, r²SCAN DFPT Γ-point phonons, permittivity and Born charges with their ground state (8 atoms, 144 k-points, further k-points of its own for the field's response): 40 s on 16 vCPUs (AMD EPYC).", "pydefect, finite-size charge corrections, 14 runs: 2 to 3 s each on 4 vCPUs (AMD EPYC), summing to 34 s.", "Its runs, timed or not, include those on the perfect crystal, and any on an element, but not those behind its hull of competing phases."]}}